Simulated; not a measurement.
{"formula": "AlSe", "space_group": "P-6m2", "property": "piezoelectric response", "method": {"name": "r²SCAN+rVV10, from the Berry phases and stresses of strained cells, the Born charges and the vibrations at Γ, at 0 K, with the response to a field in r²SCAN", "program": "dft", "known_error": "In our tests of r²SCAN on three crystals like wurtzite, d₃₃ was 2 to 20% from the measured one, and a soft crystal's coefficients, or those whose electrons' and atoms' parts largely cancel, can be much further off."}, "notes": ["The coefficients are the independent ones of one domain, in Voigt's notation, with x along a and y in the plane of a and b. e is for a held strain, and d for a free crystal. Both change sign in the inverted crystal.", "The remaining notes are on the crystal's structure and ground state.", "The gap in r²SCAN+rVV10 is typically 20 to 30% too narrow, by our tests."], "caution": "Some of these results are doubtful; see the notes after them.", "structure": {"cell": {"a": 3.747, "c": 16.442}, "sites": [["Al", "2g", 0, 0, 0.0784], ["Al", "2h", "1/3", "2/3", 0.4216], ["Se", "2g", 0, 0, 0.352], ["Se", "2i", "2/3", "1/3", 0.148]], "relaxed_in": "r²SCAN+rVV10", "starting_structure": "a calculated one from the Alexandria database"}, "values": {"largest_longitudinal_e_C_per_m2": 0.1, "largest_longitudinal_d_pC_per_N": 1.3, "largest_shear_d_pC_per_N": 2.7, "size_of_hydrostatic_d_pC_per_N": 0.0, "largest_longitudinal_g_mV_m_per_N": 17.0, "largest_thickness_coupling_k2_percent": 0.1, "largest_shear_thickness_coupling_k2_percent": 0.3, "largest_clamped_film_e31f_C_per_m2": 0.12, "largest_harvesting_figure_GPa": 0.2, "e_C_per_m2": {"e22": 0.1}, "d_pC_per_N": {"d22": 1.3}, "elastic_constants_GPa": {"C11": 101, "C12": 27.8, "C13": 9.4, "C33": 31.9, "C44": 8.3}}, "ground_state": {"method": "r²SCAN+rVV10", "program": "dft", "energy_above_hull_meV_per_atom": 11, "magnetic_order": "none"}, "notes_on_the_results": {"notes": ["The longitudinal e is largest in size along the lattice's [1 −1 0], at +0.10 C/m². Of that, +0.56 comes from the electrons with the atoms held, and −0.46 from the atoms' shifts, to which the vibration at 298 cm⁻¹ (75% Al and 25% Se, by kinetic energy) gives −0.37.", "A plate's most nearly longitudinal thickness vibration has a coupling k² of up to 0.1%, with the plate's normal along the lattice's [1 −1 0]. Along it, the static permittivity with the cell held is 8.8, and the stiffness against stretching is 101 GPa. A shear thickness vibration's k² is up to 0.3%, with the normal along a. Its motion is along (x, y, z) = (0.00, 1.00, 0.00), with an e of 0.10 C/m² in size and a stiffness at zero field of 36.4 GPa. The static permittivity along that normal is 8.8.", "In a film that its substrate holds in the plane, the transverse coefficient e₃₁,f, which is the charge on its faces for a stretch in the plane, is up to 0.12 C/m² in size, with the film's normal along the lattice's [1 −1 0]. With that normal, e₃₁,f is −0.12 C/m² for a stretch along (x, y, z) = (0.50, 0.87, 0.00), against −0.01 for one across that. Of the −0.12, −0.71 comes from the electrons with the atoms held, and +0.59 from the atoms' shifts, to which the vibration at 298 cm⁻¹ (75% Al and 25% Se, by kinetic energy) gives +0.47. The harvesting figure e₃₁,f²/ε is up to 0.20 GPa, with the normal along the lattice's [1 −1 0], where the film's relative permittivity is 8.9.", "In size, the largest longitudinal d is 1.3 pC/N, along the lattice's [1 −1 0]. The largest voltage coefficient g of a plate with electrodes on its faces, which is d over the free crystal's permittivity, both along its normal, is 17.0 mV m/N, along the lattice's [1 −1 0]. The largest shear coefficient of any cut is 2.7 pC/N in size, with the field along a, and the shear in a plane that contains the field. The crystal isn't polar, so an equal pressure on all sides gives no polarisation.", "The electrons' and the atoms' parts largely cancel, so e and the figures that follow from it are rough."]}, "run_times": {"this_property": ["r²SCAN+rVV10 finite-difference Γ-point phonons with their ground state (8 atoms, 98 k-points): 49 s on 16 vCPUs (Intel Xeon).", "r²SCAN DFPT permittivity and Born charges with their ground state (8 atoms, 98 k-points, further k-points of its own for the field's response): 34 s on 4 vCPUs (AMD EPYC).", "r²SCAN+rVV10 single point with Berry-phase polarisation, 5 runs (8 atoms, 98 k-points): 12 to 23 s each on 4 vCPUs (Intel Xeon), summing to 98 s.", "Together these used 22 vCPU-minutes."]}}